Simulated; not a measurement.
{"formula": "La2TiPt3Ge4", "space_group": "P-4m2", "property": "Bader charges", "method": {"name": "r²SCAN, with Bader's analysis of the density", "program": "our DFT code", "known_error": "In our tests on over 100 crystals, our DFT code's and VASP's mean charges of an element differed by 0.01 e in the median, and by about 0.3 e at most, in perchlorates, where our DFT code's match a calculation with all the electrons."}, "notes": ["Sites are numbered by element in the order of the structure's list, and are given only where an element's atoms differ by 0.05 e or more.", "A Bader charge is not an oxidation state: in a salt it's usually smaller, and in an alloy it also counts how the atoms share the space.", "Our own script averages the atoms' charges, and gives any maximum of the density on a bond between two like atoms of a non-metal or metalloid to those atoms.", "Electrons between the atoms, as in an electride, count as an atom's unless the density has a maximum there.", "The values leave out spin–orbit coupling."], "values": {"mean_charges_e": {"La": 1.62, "Ti": 1.31, "Pt": -1.32, "Ge": -0.15}, "charges_of_unlike_sites_e": {"Ge1": 0.32, "Ge2": 0.32, "Ge3": -0.61}, "mean_basin_volumes_Å3": {"La": 21.3, "Ti": 11.9, "Pt": 24.0, "Ge": 17.7}}, "structure": {"cell": {"a": 4.301, "c": 10.653}, "sites": [["La", "2g", 0, 0.5, 0.2596], ["Ti", "1a", 0, 0, 0], ["Pt", "1b", 0.5, 0.5, 0], ["Pt", "2g", 0, 0.5, 0.622], ["Ge", "1c", 0.5, 0.5, 0.5], ["Ge", "1d", 0, 0, 0.5], ["Ge", "2g", 0, 0.5, 0.8615]], "relaxed_in": "r²SCAN", "starting_structure": "a calculated one from the Alexandria database"}, "ground_state": {"method": "r²SCAN", "program": "our DFT code", "energy_above_hull_meV_per_atom": 46, "magnetic_order": "none"}, "run_times": {"this_property": ["Our DFT code, r²SCAN single point with Bader charges (10 atoms, 432 k-points): 40 s on 4 vCPUs (AMD EPYC)."]}}